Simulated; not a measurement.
{"formula": "Ca2LaMgN", "space_group": "P4/mmm", "property": "magnetic ground state among collinear orders", "method": {"name": "r²SCAN+rVV10", "program": "dft", "known_error": "On metals with no moment on V to Ni or in an f shell in our tests, it told rightly whether a magnet has a net moment or is an antiferromagnet in 4 of 7, gave moments to 7 of 18 that have no magnetic order, and made weak magnets' moments several times too large. Its competing phases and elements may have used any of our builds. Put on one zero, their energies agreed within 0.13 meV per atom in nine of ten, but about one magnetic run in fifty ended in another state."}, "notes": ["The moments are spins alone, and a site's is that within a sphere whose radius is about 0.4 of its atom's shortest bond."], "caution": "Some of these results are doubtful; see the notes after them.", "values": {"magnetic_order": "antiferromagnetic", "kind_of_order_is_decided_in_this_method": true, "net_moment_μB_per_formula_unit": 0.0, "site_moments_μB": {"La": [0.05, -0.05], "Mg": [0.26, -0.26]}, "list_of_orders": [{"order": "the ground state's order (spins opposed in all of the Mg–Mg pairs at 5.01 Å and none at 5.10 Å)", "energy_meV_per_magnetic_atom": -36}, {"order": "weak moments", "energy_meV_per_magnetic_atom": -11.5}, {"order": "parallel spins (0.1 μB on Mg)", "energy_meV_per_magnetic_atom": 0}, {"order": "no moments", "energy_meV_per_magnetic_atom": 5.7}]}, "structure": {"cell": {"a": 5.096, "c": 5.008}, "sites": [["Ca", "2e", 0, 0.5, 0.5], ["La", "1a", 0, 0, 0], ["Mg", "1c", 0.5, 0.5, 0], ["N", "1b", 0, 0, 0.5]], "relaxed_in": "r²SCAN+rVV10", "starting_structure": "a calculated one from the Alexandria database"}, "ground_state": {"method": "r²SCAN+rVV10", "program": "dft", "energy_above_hull_meV_per_atom": 71}, "notes_on_the_results": {"notes": ["By their coarse meshes of k-points, the list's energies can be several meV off.", "Spins are opposed in all of the Mg–Mg pairs at 5.01 Å and in none at 5.10 Å. The spins form alternating (001) layers, 5.0 Å apart. Only some starts reach its moments, and DFT often gives such a metal moments that the real one lacks, so this one's may not be real.", "This is the lowest state found from seven collinear starts. The list's distances and energies, per Mg, are from rougher runs with fewer k-points, on the structure relaxed from parallel spins. With the full k-points, and relaxed only where that promised a gain, this state lies 33 meV per Mg below parallel spins. Relaxing this order promised next to no gain, so its structure is the one to which the parallel start relaxed."]}}